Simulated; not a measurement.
{"formula": "FeBPO4(OH)2", "space_group": "P3_221", "property": "relaxed structure and formation energy", "method": {"name": "r²SCAN+U (U = 2.5 eV on Fe)", "program": "dft", "known_error": "On oxides and halides with a U in our tests, it missed measured formation enthalpies by 0.03 eV per atom and volumes by 1% on average. Its competing phases and elements may have used any of our builds. Put on one zero, their energies agreed within 0.13 meV per atom in nine of ten, but about one magnetic run in fifty ended in another state."}, "notes": ["The hull is built from a list of measured and predicted phases of these elements, in the same method. Most of those were relaxed by a learned potential and then loosely by DFT, which in a few left the potential's cell as it was.", "The energies of the metals with a U, and of O₂, F₂ and Cl₂, each have a shift that is fitted to measured formation enthalpies.", "A label such as Fe1 counts that element's sites, in the structure's order.", "In our tests on oxides, the gap in r²SCAN with a U missed measured ones by 0.5 eV on average, and was about as often too wide as too narrow.", "r²SCAN+U can choose the wrong magnetic order, or give one to a crystal that really has none."], "caution": "Some of these results are doubtful; see the notes after them.", "values": {"formation_energy_eV_per_atom": -2.035, "energy_above_hull_meV_per_atom": 0, "band_gap_eV": 3.25, "gap_is_direct": false, "least_direct_gap_eV": 3.29, "density_g_per_cm3": 3.13, "volume_Å3_per_atom": 9.43, "magnetic_order": "ferromagnetic", "kind_of_order_is_decided_in_this_method": false, "net_moment_μB_per_formula_unit": 4.0, "dimensions_of_bonding": 3, "is_polar": false, "nearest_neighbours_Å": {"H–O": 0.97, "B–O": 1.45, "P–O": 1.52, "Fe–O": 2.09}, "neighbours": {"Fe1 and Fe2": "6 O at 2.09 to 2.19 Å", "H1": "1 O at 0.97 Å, facing 1 O at 2.07 Å (O–H···O 154°)", "H2": "1 O at 0.97 Å, facing 1 O at 1.82 Å (O–H···O 149°)", "B": "4 O (1 at 1.45, 2 at 1.46 and 1 at 1.49 Å)", "P": "4 O (2 at 1.52, 1 at 1.55 and 1 at 1.56 Å)", "O1 and O3": "1 P at 1.52 Å and 2 Fe at 2.13 to 2.19 Å", "O2 and O6": "1 B at 1.46 to 1.49 Å and 1 P at 1.55 to 1.56 Å (B–O–P 128 to 133°)", "O4 and O5": "1 H at 0.97 Å, 1 B at 1.45 to 1.46 Å and 1 Fe at 2.09 to 2.16 Å (B–O–Fe 127 to 133°)"}, "shortest_distances_of_other_pairs_Å": {"Fe–Fe": 3.28}, "lowest_mixture_of_other_formulas": [{"formula": "Fe3(PO4)2·4H2O", "space_group": "P2_1/c", "share_of_atoms": 0.379, "formation_energy_eV_per_atom": -1.663, "structure_is_from": "the Materials Project"}, {"formula": "HBO2", "space_group": "P2_1/c", "share_of_atoms": 0.242, "formation_energy_eV_per_atom": -2.083, "structure_is_from": "the Materials Project"}, {"formula": "Fe3(PO4)2", "space_group": "P2_1/c", "share_of_atoms": 0.197, "formation_energy_eV_per_atom": -2.156, "structure_is_from": "the Materials Project"}, {"formula": "BPO4", "space_group": "I-4", "share_of_atoms": 0.182, "formation_energy_eV_per_atom": -2.579, "structure_is_from": "the Materials Project"}], "energy_above_that_mixture_meV_per_atom": -6}, "structure": {"cell": {"a": 7.461, "c": 12.905}, "sites": [["Fe", "3a", 0.1298, 0, "2/3"], ["Fe", "3b", 0.2472, 0, "1/6"], ["H", "6c", 0.0213, 0.6219, 0.7275], ["H", "6c", 0.2832, 0.5872, 0.9249], ["B", "6c", 0.246, 0.5531, 0.4596], ["P", "6c", 0.0822, 0.328, 0.0982], ["O", "6c", 0.0229, 0.224, 0.665], ["O", "6c", 0.0518, 0.4606, 0.5176], ["O", "6c", 0.0769, 0.8678, 0.5113], ["O", "6c", 0.1534, 0.7486, 0.7219], ["O", "6c", 0.2066, 0.5735, 0.8614], ["O", "6c", 0.2462, 0.719, 0.3949]], "relaxed_in": "r²SCAN+U (U = 2.5 eV on Fe)", "before_relaxation": {"source": "a measured one from the Crystallography Open Database", "space_group": "P3_221", "cell": {"a": 7.484, "c": 12.844}, "sites": [["Fe", "3a", 0.1344, 0, "2/3"], ["Fe", "3b", 0.2426, 0, "1/6"], ["H", "6c", 0.114, 0.682, 0.6947], ["H", "6c", 0.252, 0.579, 0.901], ["B", "6c", 0.2525, 0.5638, 0.4583], ["P", "6c", 0.0733, 0.3239, 0.097], ["O", "6c", 0.027, 0.2236, 0.6664], ["O", "6c", 0.0637, 0.4676, 0.5232], ["O", "6c", 0.0865, 0.8789, 0.5121], ["O", "6c", 0.1648, 0.7529, 0.7199], ["O", "6c", 0.212, 0.5616, 0.8552], ["O", "6c", 0.245, 0.7263, 0.3941]]}}, "measured": ["The calculation began from the structure of COD 4332751 (Huang et al., Inorganic Chemistry, 2006, doi:10.1021/ic0607991)."], "notes_on_the_results": {"notes": ["DFT reaches this structure both by itself and after a learned potential has taken the relaxation's first steps. No distortion of lower symmetry was looked for, except any that an order of spins or orbitals brings, so the crystal may be unstable against one.", "Through its 6 O, each Fe shares edges with 2 Fe, and corners with 2 B and 4 P. Through its 4 O, B shares corners with 2 Fe and 2 P. Through its 4 O, P shares corners with 4 Fe and 2 B.", "The formation energy is relative to Fe's fitted energy, H₂ molecules, α-rhombohedral B, black P (measured enthalpies usually start from red P or else from white P, which lies higher) and O₂'s fitted energy.", "Another structure of this formula, one from the Materials Project in space group P3_221 too, lies 2 meV per atom above the crystal, which counts as a tie, and has nearly the same volume.", "The magnetic order is undecided, since the lowest states are too close to rank with confidence.", "Occupations of the d shells' natural orbitals, out of 1 for each spin, with U = 2.5 eV on Fe: Fe1, majority 1.00 × 4, 0.99 and minority 0.99, 0.09, 0.08, 0.03, 0.02; Fe2, majority 1.00 × 4, 0.99 and minority 0.99, 0.09, 0.08, 0.02 × 2.", "The electrons with a U may settle in several states, and this is the lowest that a search found in this cell.", "The band gap is indirect, from H to Γ. Both edges of the gap belong to the minority spin. The least direct gap within one spin lies at a point near k = (0, 0, 0.25). Here k is in the reciprocal axes of the conventional cell."]}, "run_times": {"relaxation_and_ground_state": ["The learned potential PET-OMat, first guess at the structure, which DFT may not use (66 atoms): 24 s on 4 vCPUs (AMD EPYC).", "r²SCAN+U single point, 24 runs (spin-polarised): from 12 s (66 atoms, 36 k-points, light settings) to 3.6 min (132 atoms, 36 k-points) on 16 vCPUs (AMD EPYC), summing to 20 min.", "r²SCAN+U single point, 3 runs (66 atoms, light settings): from 22 s (18 k-points) to 27 s (9 k-points, spin-polarised) on 4 vCPUs (AMD EPYC), summing to 76 s.", "r²SCAN+U search for the lowest filling of the orbitals, 2 runs (66 atoms, 9 k-points, spin-polarised, light settings): 6.7 to 8.4 min each on 16 vCPUs (AMD EPYC).", "r²SCAN+U search for the lowest filling of the orbitals (66 atoms, 9 k-points, spin-polarised, light settings): 88 s on 4 vCPUs (AMD EPYC).", "r²SCAN+U relaxation, 2 runs (66 atoms, 18 k-points, spin-polarised): 53 s (7 steps) and 88 s (13 steps) on 16 vCPUs (AMD EPYC).", "r²SCAN+U single point, 7 runs (66 atoms, 18 k-points, spin-polarised): 72 s to 16 min each on 16 vCPUs (AMD EPYC), summing to 49 min.", "r²SCAN+U single point with band energies, 2 runs (66 atoms, 72 k-points, bands at 25 k-points, spin-polarised): 70 to 99 s each on 16 vCPUs (AMD EPYC).", "Together these used 24 vCPU-hours."]}}